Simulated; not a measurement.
{"material": "amorphous Be₀.₆La₀.₄O₁.₀₃N₀.₁₁ on GaN", "family": "amorphous insulators on GaN and silicon carbide", "design": {"channel": "GaN", "host": "Be", "guest": "La", "share": 0.4, "nitrogen": 0.1}, "what": "one periodic stack of amorphous Be₀.₆La₀.₄O₁.₀₃N₀.₁₁ and GaN(0001), with two interfaces", "formula": "Be35Ga120La23H18N127O68", "method": "Quenched from the melt with the learned potential PET-MAD, and partly relaxed in r²SCAN with the channel's inner planes held. The barriers use this stack's line-up, HSE06 edges for the channel, and dielectric-dependent PBE0 edges for the vibrating glass. The channel is two mirrored halves, whose backs are capped with hydrogen and face each other across a gap.", "check_against_measurements": {"summary": "Barriers for holes were compared with 18 photoemission values from three groups, mostly of simple oxides on GaN. A change of insulator within one group's values was 0.63 eV off, against 1.03 eV for predicting no change, but among the metal oxides alone it was hardly better than predicting no change. Barriers for electrons failed the same check (1.6 eV off, no better than no change), and oxynitrides, the interface's own dipole and the other properties are unchecked.", "properties": {"barrier for holes": {"bar": "missed, with an error in a change of 0.63 eV, where 0.5 was allowed and predicting no change gives 1.03", "least_change_taken_as_resolved": "0.65 eV"}}, "failed": {"barrier for electrons": "an error in a change of 1.63 eV, against a bar of 0.50 and 1.60 for predicting no change"}}, "known_limit": "Against 12 measured cases on GaN and SiC, ten of this method's conduction edges were within about 0.8 eV, as often high as low. MgO's was about 3 eV too low, and that of an oxide of Al and Ti 1.5 eV too high. So a change in the barrier for electrons between insulators was no better than predicting none.", "caveats": ["By our own rule, a cell is partly crystallised if its cations' strongest Bragg peak is over half a perfect crystal's. Glassy ones have 0.15 to 0.4 of it, and some lie between.", "The hybrid's gaps of these glasses can miss those of real films by about 2 eV either way. Silica's is 9.9 eV against a measured 8.9 (Afanas'ev and Stesmans, 2000), and MgO's barriers on GaN are 2.3 eV for holes and 0.1 for electrons, against a measured 1.2 and 2.8 (Supardan and colleagues, 2019)."], "quench_ps": 13.8, "partly_crystallised": false, "strongest_bragg_peak_of_the_cations": 0.154, "barriers_ev": {"electrons": 2.334, "holes": -0.341}, "r2scan_gap_at_one_k_point_ev": 0.97, "largest_force_left_ev_angstrom": 0.063, "structure_from_learned_potential": {"lattice_angstrom": [[9.567, 5.524, 0.0], [-9.567, 5.524, 0.0], [0.0, 0.0, 45.675]], "sites_fractional": [["Ga", 0.003, 0.504, 0.6101], ["Ga", 0.1662, 0.8269, 0.6166], ["Ga", 0.9912, 0.9997, 0.6118], ["Ga", 0.1649, 0.3375, 0.6138], ["Ga", 0.3362, 0.668, 0.6145], ["Ga", 0.325, 0.1603, 0.6116], ["Ga", 0.4959, 0.4877, 0.6156], ["Ga", 0.661, 0.8277, 0.6117], ["Ga", 0.5003, 0.9942, 0.6167], ["Ga", 0.6671, 0.3382, 0.617], ["Ga", 0.8336, 0.6632, 0.615], ["Ga", 0.8306, 0.1703, 0.6113], ["N", 0.171, 0.6689, 0.5993], ["N", 0.331, 0.9942, 0.6024], ["N", 0.1613, 0.1677, 0.5997], ["N", 0.3335, 0.4996, 0.6011], ["N", 0.4974, 0.8322, 0.5989], ["N", 0.4975, 0.3229, 0.5994], ["N", 0.6644, 0.6589, 0.601], ["N", 0.8268, 0.9997, 0.5991], ["N", 0.6608, 0.1666, 0.6013], ["N", 0.8317, 0.4998, 0.5989], ["N", 0.0015, 0.8351, 0.6019], ["N", 0.0009, 0.3343, 0.5987], ["Ga", 0.1683, 0.6678, 0.5569], ["Ga", 0.3335, 0.9984, 0.5581], ["Ga", 0.1662, 0.1674, 0.5567], ["Ga", 0.3339, 0.5004, 0.5578], ["Ga", 0.4993, 0.8336, 0.5569], ["Ga", 0.5008, 0.3325, 0.5572], ["Ga", 0.6664, 0.6648, 0.5578], ["Ga", 0.8322, 0.9999, 0.5564], ["Ga", 0.6645, 0.167, 0.558], ["Ga", 0.8317, 0.4995, 0.5569], ["Ga", 0.0006, 0.8327, 0.5579], ["Ga", 0.0006, 0.3335, 0.5563], ["N", 0.0, 0.5, 0.5434], ["N", 0.1667, 0.8333, 0.5434], ["N", 0.0, 0.0, 0.5434], ["N", 0.1667, 0.3333, 0.5434], ["N", 0.3333, 0.6667, 0.5434], ["N", 0.3333, 0.1667, 0.5434], ["N", 0.5, 0.5, 0.5434], ["N", 0.6667, 0.8333, 0.5434], ["N", 0.5, 0.0, 0.5434], ["N", 0.6667, 0.3333, 0.5434], ["N", 0.8333, 0.6667, 0.5434], ["N", 0.8333, 0.1667, 0.5434], ["Ga", 0.0, 0.5, 0.5006], ["Ga", 0.1667, 0.8333, 0.5006], ["Ga", 0.0, 0.0, 0.5006], ["Ga", 0.1667, 0.3333, 0.5006], ["Ga", 0.3333, 0.6667, 0.5006], ["Ga", 0.3333, 0.1667, 0.5006], ["Ga", 0.5, 0.5, 0.5006], ["Ga", 0.6667, 0.8333, 0.5006], ["Ga", 0.5, 0.0, 0.5006], ["Ga", 0.6667, 0.3333, 0.5006], ["Ga", 0.8333, 0.6667, 0.5006], ["Ga", 0.8333, 0.1667, 0.5006], ["N", 0.1667, 0.6667, 0.4865], ["N", 0.3333, 1.0, 0.4865], ["N", 0.1667, 0.1667, 0.4865], ["N", 0.3333, 0.5, 0.4865], ["N", 0.5, 0.8333, 0.4865], ["N", 0.5, 0.3333, 0.4865], ["N", 0.6667, 0.6667, 0.4865], ["N", 0.8333, 1.0, 0.4865], ["N", 0.6667, 0.1667, 0.4865], ["N", 0.8333, 0.5, 0.4865], ["N", 0.0, 0.8333, 0.4865], ["N", 1.0, 0.3333, 0.4865], ["Ga", 0.1667, 0.6667, 0.4437], ["Ga", 0.3333, 1.0, 0.4437], ["Ga", 0.1667, 0.1667, 0.4437], ["Ga", 0.3333, 0.5, 0.4437], ["Ga", 0.5, 0.8333, 0.4437], ["Ga", 0.5, 0.3333, 0.4437], ["Ga", 0.6667, 0.6667, 0.4437], ["Ga", 0.8333, 1.0, 0.4437], ["Ga", 0.6667, 0.1667, 0.4437], ["Ga", 0.8333, 0.5, 0.4437], ["Ga", 0.0, 0.8333, 0.4437], ["Ga", 1.0, 0.3333, 0.4437], ["N", 0.0, 0.5, 0.4297], ["N", 0.1667, 0.8333, 0.4297], ["N", 0.0, 0.0, 0.4297], ["N", 0.1667, 0.3333, 0.4297], ["N", 0.3333, 0.6667, 0.4297], ["N", 0.3333, 0.1667, 0.4297], ["N", 0.5, 0.5, 0.4297], ["N", 0.6667, 0.8333, 0.4297], ["N", 0.5, 0.0, 0.4297], ["N", 0.6667, 0.3333, 0.4297], ["N", 0.8333, 0.6667, 0.4297], ["N", 0.8333, 0.1667, 0.4297], ["Ga", 0.0, 0.5, 0.3868], ["Ga", 0.1667, 0.8333, 0.3868], ["Ga", 0.0, 0.0, 0.3868], ["Ga", 0.1667, 0.3333, 0.3868], ["Ga", 0.3333, 0.6667, 0.3868], ["Ga", 0.3333, 0.1667, 0.3868], ["Ga", 0.5, 0.5, 0.3868], ["Ga", 0.6667, 0.8333, 0.3868], ["Ga", 0.5, 0.0, 0.3868], ["Ga", 0.6667, 0.3333, 0.3868], ["Ga", 0.8333, 0.6667, 0.3868], ["Ga", 0.8333, 0.1667, 0.3868], ["N", 0.1667, 0.6667, 0.3728], ["N", 0.3333, 1.0, 0.3728], ["N", 0.1667, 0.1667, 0.3728], ["N", 0.3333, 0.5, 0.3728], ["N", 0.5, 0.8333, 0.3728], ["N", 0.5, 0.3333, 0.3728], ["N", 0.6667, 0.6667, 0.3728], ["N", 0.8333, 1.0, 0.3728], ["N", 0.6667, 0.1667, 0.3728], ["N", 0.8333, 0.5, 0.3728], ["N", 0.0, 0.8333, 0.3728], ["N", 1.0, 0.3333, 0.3728], ["H", 0.3333, 1.0, 0.3505], ["H", 0.1667, 0.1667, 0.3505], ["H", 0.3333, 0.5, 0.3505], ["H", 0.5, 0.8333, 0.3505], ["H", 0.6667, 0.6667, 0.3505], ["H", 0.6667, 0.1667, 0.3505], ["H", 0.8333, 0.5, 0.3505], ["H", 0.0, 0.8333, 0.3505], ["H", 1.0, 0.3333, 0.3505], ["Ga", 0.0008, 0.4985, 0.0105], ["Ga", 0.1718, 0.8383, 1.0], ["Ga", 0.0001, 0.002, 0.0016], ["Ga", 0.1678, 0.3289, 0.0027], ["Ga", 0.3241, 0.6561, 0.9998], ["Ga", 0.3347, 0.1651, 1.0], ["Ga", 0.4899, 0.497, 0.9976], ["Ga", 0.6651, 0.8379, 0.9987], ["Ga", 0.5039, 0.0025, 0.0004], ["Ga", 0.6779, 0.3339, 0.9985], ["Ga", 0.8403, 0.6698, 0.9987], ["Ga", 0.8329, 0.1641, 0.0022], ["N", 0.166, 0.6682, 0.0152], ["N", 0.3378, 0.0005, 0.0147], ["N", 0.1699, 0.1648, 0.0157], ["N", 0.3307, 0.4974, 0.0157], ["N", 0.493, 0.8273, 0.013], ["N", 0.5074, 0.3368, 0.0113], ["N", 0.6662, 0.6664, 0.0107], ["N", 0.8306, 0.9978, 0.0152], ["N", 0.6695, 0.1681, 0.0152], ["N", 0.8344, 0.5021, 0.0148], ["N", 0.0027, 0.8352, 0.0139], ["N", 0.9993, 0.3305, 0.0157], ["Ga", 0.1696, 0.6698, 0.0583], ["Ga", 0.3343, 0.0006, 0.057], ["Ga", 0.1675, 0.1659, 0.0576], ["Ga", 0.3339, 0.5002, 0.0575], ["Ga", 0.4994, 0.8327, 0.0562], ["Ga", 0.5009, 0.3341, 0.0556], ["Ga", 0.6661, 0.6667, 0.0553], ["Ga", 0.8326, 0.9988, 0.0574], ["Ga", 0.6665, 0.1669, 0.0574], ["Ga", 0.8304, 0.5002, 0.058], ["Ga", 0.0005, 0.8335, 0.0567], ["Ga", 0.9999, 0.3306, 0.0588], ["N", 0.0, 0.5, 0.0709], ["N", 0.1667, 0.8333, 0.0709], ["N", 0.0, 0.0, 0.0709], ["N", 0.1667, 0.3333, 0.0709], ["N", 0.3333, 0.6667, 0.0709], ["N", 0.3333, 0.1667, 0.0709], ["N", 0.5, 0.5, 0.0709], ["N", 0.6667, 0.8333, 0.0709], ["N", 0.5, 0.0, 0.0709], ["N", 0.6667, 0.3333, 0.0709], ["N", 0.8333, 0.6667, 0.0709], ["N", 0.8333, 0.1667, 0.0709], ["Ga", 0.0, 0.5, 0.1137], ["Ga", 0.1667, 0.8333, 0.1137], ["Ga", 0.0, 0.0, 0.1137], ["Ga", 0.1667, 0.3333, 0.1137], ["Ga", 0.3333, 0.6667, 0.1137], ["Ga", 0.3333, 0.1667, 0.1137], ["Ga", 0.5, 0.5, 0.1137], ["Ga", 0.6667, 0.8333, 0.1137], ["Ga", 0.5, 0.0, 0.1137], ["Ga", 0.6667, 0.3333, 0.1137], ["Ga", 0.8333, 0.6667, 0.1137], ["Ga", 0.8333, 0.1667, 0.1137], ["N", 0.1667, 0.6667, 0.1277], ["N", 0.3333, 1.0, 0.1277], ["N", 0.1667, 0.1667, 0.1277], ["N", 0.3333, 0.5, 0.1277], ["N", 0.5, 0.8333, 0.1277], ["N", 0.5, 0.3333, 0.1277], ["N", 0.6667, 0.6667, 0.1277], ["N", 0.8333, 1.0, 0.1277], ["N", 0.6667, 0.1667, 0.1277], ["N", 0.8333, 0.5, 0.1277], ["N", 0.0, 0.8333, 0.1277], ["N", 1.0, 0.3333, 0.1277], ["Ga", 0.1667, 0.6667, 0.1706], ["Ga", 0.3333, 1.0, 0.1706], ["Ga", 0.1667, 0.1667, 0.1706], ["Ga", 0.3333, 0.5, 0.1706], ["Ga", 0.5, 0.8333, 0.1706], ["Ga", 0.5, 0.3333, 0.1706], ["Ga", 0.6667, 0.6667, 0.1706], ["Ga", 0.8333, 1.0, 0.1706], ["Ga", 0.6667, 0.1667, 0.1706], ["Ga", 0.8333, 0.5, 0.1706], ["Ga", 0.0, 0.8333, 0.1706], ["Ga", 1.0, 0.3333, 0.1706], ["N", 0.0, 0.5, 0.1846], ["N", 0.1667, 0.8333, 0.1846], ["N", 0.0, 0.0, 0.1846], ["N", 0.1667, 0.3333, 0.1846], ["N", 0.3333, 0.6667, 0.1846], ["N", 0.3333, 0.1667, 0.1846], ["N", 0.5, 0.5, 0.1846], ["N", 0.6667, 0.8333, 0.1846], ["N", 0.5, 0.0, 0.1846], ["N", 0.6667, 0.3333, 0.1846], ["N", 0.8333, 0.6667, 0.1846], ["N", 0.8333, 0.1667, 0.1846], ["Ga", 0.0, 0.5, 0.2274], ["Ga", 0.1667, 0.8333, 0.2274], ["Ga", 0.0, 0.0, 0.2274], ["Ga", 0.1667, 0.3333, 0.2274], ["Ga", 0.3333, 0.6667, 0.2274], ["Ga", 0.3333, 0.1667, 0.2274], ["Ga", 0.5, 0.5, 0.2274], ["Ga", 0.6667, 0.8333, 0.2274], ["Ga", 0.5, 0.0, 0.2274], ["Ga", 0.6667, 0.3333, 0.2274], ["Ga", 0.8333, 0.6667, 0.2274], ["Ga", 0.8333, 0.1667, 0.2274], ["N", 0.1667, 0.6667, 0.2415], ["N", 0.3333, 1.0, 0.2415], ["N", 0.1667, 0.1667, 0.2415], ["N", 0.3333, 0.5, 0.2415], ["N", 0.5, 0.8333, 0.2415], ["N", 0.5, 0.3333, 0.2415], ["N", 0.6667, 0.6667, 0.2415], ["N", 0.8333, 1.0, 0.2415], ["N", 0.6667, 0.1667, 0.2415], ["N", 0.8333, 0.5, 0.2415], ["N", 0.0, 0.8333, 0.2415], ["N", 1.0, 0.3333, 0.2415], ["H", 0.3333, 1.0, 0.2638], ["H", 0.1667, 0.1667, 0.2638], ["H", 0.3333, 0.5, 0.2638], ["H", 0.5, 0.8333, 0.2638], ["H", 0.6667, 0.6667, 0.2638], ["H", 0.6667, 0.1667, 0.2638], ["H", 0.8333, 0.5, 0.2638], ["H", 0.0, 0.8333, 0.2638], ["H", 1.0, 0.3333, 0.2638], ["Be", 0.5276, 0.8011, 0.7867], ["Be", 0.8667, 0.9077, 0.8027], ["O", 0.083, 0.4278, 0.7034], ["O", 0.4944, 0.3877, 0.8427], ["La", 0.3425, 0.1244, 0.8606], ["O", 0.3015, 0.2338, 0.9042], ["O", 0.9399, 0.5861, 0.698], ["La", 0.5172, 0.1956, 0.9301], ["O", 0.8494, 0.2193, 0.6519], ["O", 0.2592, 0.8695, 0.855], ["O", 0.5447, 0.8024, 0.7014], ["O", 0.7374, 0.3361, 0.9594], ["O", 0.2265, 0.4317, 0.9133], ["La", 0.8512, 0.0388, 0.8819], ["La", 0.6872, 0.4787, 0.8072], ["O", 0.9789, 0.0444, 0.6525], ["O", 0.798, 0.8062, 0.8952], ["La", 0.6687, 0.6658, 0.9361], ["Be", 0.2758, 0.4709, 0.9489], ["La", 0.4665, 0.0501, 0.7749], ["Be", 0.1727, 0.6215, 0.8695], ["O", 0.0814, 0.0202, 0.867], ["Be", 0.7434, 0.3808, 0.7471], ["O", 0.5021, 0.9663, 0.657], ["Be", 0.4804, 0.5409, 0.7787], ["O", 0.9345, 0.9406, 0.7689], ["O", 0.4818, 0.0061, 0.7226], ["La", 0.397, 0.3295, 0.7329], ["O", 0.6635, 0.8659, 0.9582], ["O", 0.4459, 0.3918, 0.7856], ["Be", 0.5894, 0.3974, 0.6742], ["O", 0.1612, 0.7801, 0.6578], ["Be", 0.2628, 0.7302, 0.6726], ["La", 0.3661, 0.4796, 0.8692], ["La", 0.1718, 0.0912, 0.7833], ["Be", 0.8599, 0.3715, 0.6554], ["Be", 0.7912, 0.5515, 0.6803], ["O", 0.1513, 0.321, 0.9631], ["N", 0.7146, 0.3728, 0.6591], ["Be", 0.3876, 0.264, 0.6646], ["N", 0.4725, 0.4192, 0.6533], ["O", 0.4312, 0.8521, 0.8051], ["O", 0.1821, 0.8296, 0.9603], ["Be", 0.2029, 0.2798, 0.9153], ["O", 0.8626, 0.1946, 0.7894], ["O", 0.3335, 0.1461, 0.9606], ["O", 0.3107, 0.1008, 0.7439], ["Be", 0.4854, 0.5135, 0.6813], ["O", 0.5505, 0.0264, 0.9611], ["O", 0.5841, 0.5472, 0.8903], ["Be", 0.6619, 0.7546, 0.8152], ["O", 0.5918, 0.2937, 0.8844], ["O", 0.4462, 0.5087, 0.9586], ["La", 0.5033, 0.8744, 0.8532], ["O", 0.257, 0.1308, 0.6535], ["Be", 0.9159, 0.1393, 0.6672], ["O", 0.9983, 0.5074, 0.6505], ["Be", 0.5154, 0.8168, 0.6666], ["O", 0.4741, 0.7899, 0.7522], ["O", 0.4643, 0.2379, 0.6901], ["Be", 0.4502, 0.8508, 0.72], ["O", 0.3543, 0.9791, 0.9063], ["Be", 0.839, 0.2913, 0.9455], ["La", 0.1847, 0.7229, 0.812], ["Be", 0.2294, 0.8395, 0.8895], ["La", 0.9367, 0.7604, 0.8608], ["N", 0.2174, 0.2575, 0.8288], ["O", 0.0131, 0.307, 0.8701], ["Be", 0.7755, 0.8738, 0.7637], ["La", 0.0423, 0.6256, 0.9357], ["O", 0.727, 0.7727, 0.7368], ["Be", 0.6967, 0.0268, 0.9472], ["O", 0.9993, 0.0324, 0.9625], ["O", 0.8534, 0.0802, 0.6974], ["O", 0.5001, 0.5731, 0.7449], ["O", 0.6486, 0.8239, 0.6512], ["Be", 0.9498, 0.4527, 0.7074], ["O", 0.858, 0.6618, 0.9587], ["Be", 0.6567, 0.5907, 0.7317], ["La", 0.8226, 0.3555, 0.8678], ["La", 0.1419, 0.0009, 0.9296], ["O", 0.6866, 0.0486, 0.9132], ["O", 0.814, 0.7434, 0.8111], ["O", 0.1794, 0.2947, 0.752], ["La", 0.0757, 0.3603, 0.8182], ["O", 0.7604, 0.526, 0.8567], ["La", 0.8075, 0.8388, 0.6857], ["Be", 0.0043, 0.6469, 0.6655], ["O", 0.8717, 0.6745, 0.6554], ["Be", 0.7932, 0.0564, 0.812], ["O", 0.1432, 0.3048, 0.6563], ["O", 0.0364, 0.1839, 0.9171], ["Be", 0.0098, 0.1757, 0.9518], ["N", 0.6432, 0.5474, 0.6965], ["O", 0.2695, 0.6106, 0.9606], ["O", 0.0706, 0.7964, 0.9029], ["Be", 0.0861, 0.1154, 0.8419], ["O", 0.2843, 0.7595, 0.7064], ["O", 0.8447, 0.3896, 0.8171], ["La", 0.9469, 0.2112, 0.7396], ["O", 0.5118, 0.653, 0.8002], ["O", 0.6716, 0.2811, 0.7746], ["O", 0.8499, 0.1664, 0.9607], ["Be", 0.7902, 0.2819, 0.793], ["Be", 0.0501, 0.3372, 0.9047], ["O", 0.9423, 0.0434, 0.824], ["O", 0.1355, 0.5305, 0.7812], ["Be", 0.1338, 0.1595, 0.6557], ["Be", 0.3835, 0.3012, 0.8159], ["O", 0.7241, 0.0776, 0.8424], ["La", 0.6524, 0.1526, 0.6904], ["O", 0.941, 0.3769, 0.9207], ["N", 0.8226, 0.3309, 0.7253], ["O", 0.0307, 0.5917, 0.8577], ["La", 0.2688, 0.9768, 0.6985], ["O", 0.2324, 0.698, 0.8991], ["O", 0.1435, 0.8476, 0.7774], ["O", 0.5204, 0.737, 0.897], ["O", 0.2666, 0.5999, 0.8469], ["O", 0.7307, 0.5215, 0.7516], ["Be", 0.1914, 0.4116, 0.683], ["Be", 0.6406, 0.7176, 0.8802], ["La", 0.2585, 0.5646, 0.7393], ["La", 0.9618, 0.7454, 0.7461], ["N", 0.3757, 0.136, 0.8097], ["O", 0.0331, 0.8917, 0.7086], ["O", 0.6418, 0.7696, 0.8487], ["O", 0.3376, 0.464, 0.6973], ["Be", 0.5638, 0.7402, 0.7323], ["Be", 0.6079, 0.4391, 0.8706], ["O", 0.355, 0.6884, 0.6551], ["La", 0.4257, 0.8164, 0.9314], ["N", 0.7079, 0.902, 0.7929]]}, "structure_after_r2scan": {"lattice_angstrom": [[9.567, 5.524, 0.0], [-9.567, 5.524, 0.0], [0.0, 0.0, 45.675]], "sites_fractional": [["Ga", 0.0041, 0.5057, 0.6102], ["Ga", 0.1672, 0.8288, 0.6165], ["Ga", 0.9919, 0.0015, 0.6119], ["Ga", 0.1663, 0.3403, 0.6139], ["Ga", 0.3373, 0.6702, 0.6147], ["Ga", 0.3261, 0.1623, 0.6119], ["Ga", 0.4969, 0.49, 0.6157], ["Ga", 0.6617, 0.8293, 0.6118], ["Ga", 0.5017, 0.996, 0.6168], ["Ga", 0.6681, 0.34, 0.6172], ["Ga", 0.8346, 0.6648, 0.6151], ["Ga", 0.8317, 0.1721, 0.6114], ["N", 0.172, 0.6707, 0.5993], ["N", 0.332, 0.9962, 0.6023], ["N", 0.1623, 0.1696, 0.5995], ["N", 0.3347, 0.502, 0.6009], ["N", 0.4985, 0.8339, 0.5988], ["N", 0.4981, 0.3246, 0.5994], ["N", 0.6658, 0.6611, 0.6008], ["N", 0.8276, 0.0013, 0.599], ["N", 0.6621, 0.1682, 0.6011], ["N", 0.833, 0.5017, 0.5988], ["N", 0.0027, 0.8372, 0.6017], ["N", 0.002, 0.3361, 0.5986], ["Ga", 0.1684, 0.668, 0.5571], ["Ga", 0.3336, 0.9987, 0.5584], ["Ga", 0.1663, 0.1678, 0.5569], ["Ga", 0.3341, 0.5008, 0.558], ["Ga", 0.4993, 0.8338, 0.5571], ["Ga", 0.501, 0.3326, 0.5574], ["Ga", 0.6666, 0.6649, 0.558], ["Ga", 0.8321, 0.0001, 0.5566], ["Ga", 0.6645, 0.1671, 0.5582], ["Ga", 0.8319, 0.4997, 0.5571], ["Ga", 0.0006, 0.833, 0.5581], ["Ga", 0.0008, 0.3337, 0.5565], ["N", 0.0, 0.5, 0.5434], ["N", 0.1667, 0.8333, 0.5434], ["N", 0.0, 0.0, 0.5434], ["N", 0.1667, 0.3333, 0.5434], ["N", 0.3333, 0.6667, 0.5434], ["N", 0.3333, 0.1667, 0.5434], ["N", 0.5, 0.5, 0.5434], ["N", 0.6667, 0.8333, 0.5434], ["N", 0.5, 0.0, 0.5434], ["N", 0.6667, 0.3333, 0.5434], ["N", 0.8333, 0.6667, 0.5434], ["N", 0.8333, 0.1667, 0.5434], ["Ga", 0.0, 0.5, 0.5006], ["Ga", 0.1667, 0.8333, 0.5006], ["Ga", 0.0, 0.0, 0.5006], ["Ga", 0.1667, 0.3333, 0.5006], ["Ga", 0.3333, 0.6667, 0.5006], ["Ga", 0.3333, 0.1667, 0.5006], ["Ga", 0.5, 0.5, 0.5006], ["Ga", 0.6667, 0.8333, 0.5006], ["Ga", 0.5, 0.0, 0.5006], ["Ga", 0.6667, 0.3333, 0.5006], ["Ga", 0.8333, 0.6667, 0.5006], ["Ga", 0.8333, 0.1667, 0.5006], ["N", 0.1667, 0.6667, 0.4865], ["N", 0.3333, 1.0, 0.4865], ["N", 0.1667, 0.1667, 0.4865], ["N", 0.3333, 0.5, 0.4865], ["N", 0.5, 0.8333, 0.4865], ["N", 0.5, 0.3333, 0.4865], ["N", 0.6667, 0.6667, 0.4865], ["N", 0.8333, 1.0, 0.4865], ["N", 0.6667, 0.1667, 0.4865], ["N", 0.8333, 0.5, 0.4865], ["N", 0.0, 0.8333, 0.4865], ["N", 1.0, 0.3333, 0.4865], ["Ga", 0.1667, 0.6667, 0.4437], ["Ga", 0.3333, 1.0, 0.4437], ["Ga", 0.1667, 0.1667, 0.4437], ["Ga", 0.3333, 0.5, 0.4437], ["Ga", 0.5, 0.8333, 0.4437], ["Ga", 0.5, 0.3333, 0.4437], ["Ga", 0.6667, 0.6667, 0.4437], ["Ga", 0.8333, 1.0, 0.4437], ["Ga", 0.6667, 0.1667, 0.4437], ["Ga", 0.8333, 0.5, 0.4437], ["Ga", 0.0, 0.8333, 0.4437], ["Ga", 1.0, 0.3333, 0.4437], ["N", 0.0, 0.5, 0.4297], ["N", 0.1667, 0.8333, 0.4297], ["N", 0.0, 0.0, 0.4297], ["N", 0.1667, 0.3333, 0.4297], ["N", 0.3333, 0.6667, 0.4297], ["N", 0.3333, 0.1667, 0.4297], ["N", 0.5, 0.5, 0.4297], ["N", 0.6667, 0.8333, 0.4297], ["N", 0.5, 0.0, 0.4297], ["N", 0.6667, 0.3333, 0.4297], ["N", 0.8333, 0.6667, 0.4297], ["N", 0.8333, 0.1667, 0.4297], ["Ga", 0.0, 0.5, 0.3868], ["Ga", 0.1667, 0.8333, 0.3868], ["Ga", 0.0, 0.0, 0.3868], ["Ga", 0.1667, 0.3333, 0.3868], ["Ga", 0.3333, 0.6667, 0.3868], ["Ga", 0.3333, 0.1667, 0.3868], ["Ga", 0.5, 0.5, 0.3868], ["Ga", 0.6667, 0.8333, 0.3868], ["Ga", 0.5, 0.0, 0.3868], ["Ga", 0.6667, 0.3333, 0.3868], ["Ga", 0.8333, 0.6667, 0.3868], ["Ga", 0.8333, 0.1667, 0.3868], ["N", 0.1667, 0.6667, 0.3728], ["N", 0.3333, 1.0, 0.3728], ["N", 0.1667, 0.1667, 0.3728], ["N", 0.3333, 0.5, 0.3728], ["N", 0.5, 0.8333, 0.3728], ["N", 0.5, 0.3333, 0.3728], ["N", 0.6667, 0.6667, 0.3728], ["N", 0.8333, 1.0, 0.3728], ["N", 0.6667, 0.1667, 0.3728], ["N", 0.8333, 0.5, 0.3728], ["N", 0.0, 0.8333, 0.3728], ["N", 1.0, 0.3333, 0.3728], ["H", 0.3333, 1.0, 0.3505], ["H", 0.1667, 0.1667, 0.3505], ["H", 0.3333, 0.5, 0.3505], ["H", 0.5, 0.8333, 0.3505], ["H", 0.6667, 0.6667, 0.3505], ["H", 0.6667, 0.1667, 0.3505], ["H", 0.8333, 0.5, 0.3505], ["H", 0.0, 0.8333, 0.3505], ["H", 1.0, 0.3333, 0.3505], ["Ga", 0.001, 0.4987, 0.0098], ["Ga", 0.1716, 0.838, 0.9996], ["Ga", 0.0001, 0.0018, 0.0013], ["Ga", 0.168, 0.3287, 0.0025], ["Ga", 0.3238, 0.6555, 0.9997], ["Ga", 0.3349, 0.1651, 0.9994], ["Ga", 0.4904, 0.4977, 0.9973], ["Ga", 0.6653, 0.8383, 0.9985], ["Ga", 0.5037, 0.0026, 0.0001], ["Ga", 0.6778, 0.3337, 0.9982], ["Ga", 0.8397, 0.6692, 0.9983], ["Ga", 0.8326, 0.1641, 0.0018], ["N", 0.1662, 0.6682, 0.0153], ["N", 0.3377, 0.0005, 0.0146], ["N", 0.1704, 0.1648, 0.0156], ["N", 0.3309, 0.497, 0.0156], ["N", 0.4932, 0.8274, 0.013], ["N", 0.5076, 0.3371, 0.0114], ["N", 0.6665, 0.6671, 0.0109], ["N", 0.831, 0.9984, 0.0152], ["N", 0.6697, 0.1681, 0.0152], ["N", 0.8344, 0.5018, 0.0148], ["N", 0.0025, 0.8349, 0.0138], ["N", 0.9994, 0.3306, 0.0155], ["Ga", 0.1694, 0.6698, 0.058], ["Ga", 0.3343, 0.0005, 0.0567], ["Ga", 0.1677, 0.1659, 0.0573], ["Ga", 0.3339, 0.5001, 0.0573], ["Ga", 0.4993, 0.8327, 0.056], ["Ga", 0.5009, 0.3341, 0.0552], ["Ga", 0.6661, 0.6667, 0.055], ["Ga", 0.8326, 0.999, 0.0572], ["Ga", 0.6665, 0.1669, 0.0571], ["Ga", 0.8305, 0.5002, 0.0577], ["Ga", 0.0004, 0.8335, 0.0564], ["Ga", 0.9999, 0.3308, 0.0584], ["N", 0.0, 0.5, 0.0709], ["N", 0.1667, 0.8333, 0.0709], ["N", 0.0, 0.0, 0.0709], ["N", 0.1667, 0.3333, 0.0709], ["N", 0.3333, 0.6667, 0.0709], ["N", 0.3333, 0.1667, 0.0709], ["N", 0.5, 0.5, 0.0709], ["N", 0.6667, 0.8333, 0.0709], ["N", 0.5, 0.0, 0.0709], ["N", 0.6667, 0.3333, 0.0709], ["N", 0.8333, 0.6667, 0.0709], ["N", 0.8333, 0.1667, 0.0709], ["Ga", 0.0, 0.5, 0.1137], ["Ga", 0.1667, 0.8333, 0.1137], ["Ga", 0.0, 0.0, 0.1137], ["Ga", 0.1667, 0.3333, 0.1137], ["Ga", 0.3333, 0.6667, 0.1137], ["Ga", 0.3333, 0.1667, 0.1137], ["Ga", 0.5, 0.5, 0.1137], ["Ga", 0.6667, 0.8333, 0.1137], ["Ga", 0.5, 0.0, 0.1137], ["Ga", 0.6667, 0.3333, 0.1137], ["Ga", 0.8333, 0.6667, 0.1137], ["Ga", 0.8333, 0.1667, 0.1137], ["N", 0.1667, 0.6667, 0.1277], ["N", 0.3333, 1.0, 0.1277], ["N", 0.1667, 0.1667, 0.1277], ["N", 0.3333, 0.5, 0.1277], ["N", 0.5, 0.8333, 0.1277], ["N", 0.5, 0.3333, 0.1277], ["N", 0.6667, 0.6667, 0.1277], ["N", 0.8333, 1.0, 0.1277], ["N", 0.6667, 0.1667, 0.1277], ["N", 0.8333, 0.5, 0.1277], ["N", 0.0, 0.8333, 0.1277], ["N", 1.0, 0.3333, 0.1277], ["Ga", 0.1667, 0.6667, 0.1706], ["Ga", 0.3333, 1.0, 0.1706], ["Ga", 0.1667, 0.1667, 0.1706], ["Ga", 0.3333, 0.5, 0.1706], ["Ga", 0.5, 0.8333, 0.1706], ["Ga", 0.5, 0.3333, 0.1706], ["Ga", 0.6667, 0.6667, 0.1706], ["Ga", 0.8333, 1.0, 0.1706], ["Ga", 0.6667, 0.1667, 0.1706], ["Ga", 0.8333, 0.5, 0.1706], ["Ga", 0.0, 0.8333, 0.1706], ["Ga", 1.0, 0.3333, 0.1706], ["N", 0.0, 0.5, 0.1846], ["N", 0.1667, 0.8333, 0.1846], ["N", 0.0, 0.0, 0.1846], ["N", 0.1667, 0.3333, 0.1846], ["N", 0.3333, 0.6667, 0.1846], ["N", 0.3333, 0.1667, 0.1846], ["N", 0.5, 0.5, 0.1846], ["N", 0.6667, 0.8333, 0.1846], ["N", 0.5, 0.0, 0.1846], ["N", 0.6667, 0.3333, 0.1846], ["N", 0.8333, 0.6667, 0.1846], ["N", 0.8333, 0.1667, 0.1846], ["Ga", 0.0, 0.5, 0.2274], ["Ga", 0.1667, 0.8333, 0.2274], ["Ga", 0.0, 0.0, 0.2274], ["Ga", 0.1667, 0.3333, 0.2274], ["Ga", 0.3333, 0.6667, 0.2274], ["Ga", 0.3333, 0.1667, 0.2274], ["Ga", 0.5, 0.5, 0.2274], ["Ga", 0.6667, 0.8333, 0.2274], ["Ga", 0.5, 0.0, 0.2274], ["Ga", 0.6667, 0.3333, 0.2274], ["Ga", 0.8333, 0.6667, 0.2274], ["Ga", 0.8333, 0.1667, 0.2274], ["N", 0.1667, 0.6667, 0.2415], ["N", 0.3333, 1.0, 0.2415], ["N", 0.1667, 0.1667, 0.2415], ["N", 0.3333, 0.5, 0.2415], ["N", 0.5, 0.8333, 0.2415], ["N", 0.5, 0.3333, 0.2415], ["N", 0.6667, 0.6667, 0.2415], ["N", 0.8333, 1.0, 0.2415], ["N", 0.6667, 0.1667, 0.2415], ["N", 0.8333, 0.5, 0.2415], ["N", 0.0, 0.8333, 0.2415], ["N", 1.0, 0.3333, 0.2415], ["H", 0.3333, 1.0, 0.2638], ["H", 0.1667, 0.1667, 0.2638], ["H", 0.3333, 0.5, 0.2638], ["H", 0.5, 0.8333, 0.2638], ["H", 0.6667, 0.6667, 0.2638], ["H", 0.6667, 0.1667, 0.2638], ["H", 0.8333, 0.5, 0.2638], ["H", 0.0, 0.8333, 0.2638], ["H", 1.0, 0.3333, 0.2638], ["Be", 0.532, 0.8083, 0.787], ["Be", 0.8693, 0.9172, 0.8025], ["O", 0.0867, 0.4346, 0.7027], ["O", 0.4967, 0.3924, 0.8425], ["La", 0.3435, 0.1275, 0.8596], ["O", 0.3019, 0.236, 0.9043], ["O", 0.9426, 0.5921, 0.6977], ["La", 0.5185, 0.194, 0.929], ["O", 0.8518, 0.2232, 0.6516], ["O", 0.2536, 0.8706, 0.8544], ["O", 0.5464, 0.8073, 0.7014], ["O", 0.7364, 0.3352, 0.9593], ["O", 0.2243, 0.4317, 0.9137], ["La", 0.8501, 0.0391, 0.8807], ["La", 0.6882, 0.486, 0.807], ["O", 0.9802, 0.0499, 0.6521], ["O", 0.8003, 0.8086, 0.8948], ["La", 0.6696, 0.6696, 0.9352], ["Be", 0.2742, 0.4705, 0.9489], ["La", 0.4691, 0.0538, 0.7755], ["Be", 0.1727, 0.6196, 0.8696], ["O", 0.0795, 0.0226, 0.8669], ["Be", 0.7459, 0.3879, 0.7468], ["O", 0.504, 0.9686, 0.6568], ["Be", 0.4835, 0.5481, 0.7787], ["O", 0.9375, 0.9481, 0.7688], ["O", 0.487, 0.0121, 0.7229], ["La", 0.4052, 0.3352, 0.7338], ["O", 0.664, 0.8669, 0.9583], ["O", 0.4464, 0.3985, 0.7857], ["Be", 0.5912, 0.4004, 0.6738], ["O", 0.1633, 0.784, 0.6574], ["Be", 0.2658, 0.7364, 0.6725], ["La", 0.3641, 0.4775, 0.8697], ["La", 0.1748, 0.0969, 0.7833], ["Be", 0.8616, 0.3748, 0.6557], ["Be", 0.7935, 0.5573, 0.6805], ["O", 0.1508, 0.3203, 0.963], ["N", 0.7157, 0.3757, 0.6588], ["Be", 0.3882, 0.2688, 0.6648], ["N", 0.475, 0.4233, 0.6532], ["O", 0.4352, 0.8563, 0.8059], ["O", 0.1811, 0.8285, 0.9601], ["Be", 0.2022, 0.2807, 0.9154], ["O", 0.8628, 0.2015, 0.7891], ["O", 0.3361, 0.1474, 0.9603], ["O", 0.3122, 0.1038, 0.7436], ["Be", 0.4886, 0.5176, 0.6814], ["O", 0.5508, 0.0263, 0.9611], ["O", 0.5858, 0.5524, 0.8895], ["Be", 0.6667, 0.7635, 0.8155], ["O", 0.5943, 0.2979, 0.8842], ["O", 0.4467, 0.5103, 0.9585], ["La", 0.5034, 0.8825, 0.8544], ["O", 0.2588, 0.1355, 0.6532], ["Be", 0.914, 0.1405, 0.6672], ["O", 0.9989, 0.5108, 0.6503], ["Be", 0.5174, 0.8204, 0.6667], ["O", 0.4768, 0.7959, 0.7524], ["O", 0.4661, 0.2434, 0.6899], ["Be", 0.4527, 0.8566, 0.7203], ["O", 0.3584, 0.9794, 0.9051], ["Be", 0.8384, 0.291, 0.9452], ["La", 0.1881, 0.7228, 0.8117], ["Be", 0.2303, 0.841, 0.889], ["La", 0.9415, 0.7639, 0.86], ["N", 0.2208, 0.2592, 0.8291], ["O", 0.0138, 0.306, 0.87], ["Be", 0.7788, 0.8809, 0.7635], ["La", 0.0415, 0.6264, 0.9344], ["O", 0.73, 0.7794, 0.7366], ["Be", 0.6961, 0.0268, 0.9469], ["O", 0.9995, 0.032, 0.9625], ["O", 0.8543, 0.0847, 0.6973], ["O", 0.5039, 0.5801, 0.7448], ["O", 0.6496, 0.8261, 0.6511], ["Be", 0.9551, 0.4606, 0.7073], ["O", 0.8537, 0.6577, 0.9585], ["Be", 0.6596, 0.5971, 0.7313], ["La", 0.8245, 0.359, 0.8663], ["La", 0.1431, 0.0054, 0.9285], ["O", 0.6858, 0.0498, 0.9131], ["O", 0.8167, 0.7523, 0.8112], ["O", 0.1818, 0.2971, 0.751], ["La", 0.079, 0.3601, 0.8179], ["O", 0.7617, 0.5308, 0.8563], ["La", 0.8093, 0.8427, 0.686], ["Be", 0.0064, 0.6517, 0.6654], ["O", 0.8742, 0.6791, 0.6551], ["Be", 0.7911, 0.0638, 0.8114], ["O", 0.148, 0.3103, 0.6559], ["O", 0.036, 0.1834, 0.9171], ["Be", 0.0087, 0.1745, 0.9515], ["N", 0.6463, 0.5525, 0.6962], ["O", 0.2679, 0.6091, 0.9608], ["O", 0.0738, 0.8005, 0.9027], ["Be", 0.0867, 0.1191, 0.842], ["O", 0.2879, 0.767, 0.7062], ["O", 0.8514, 0.4036, 0.8157], ["La", 0.9497, 0.2175, 0.7398], ["O", 0.5188, 0.6599, 0.8003], ["O", 0.6734, 0.2881, 0.7739], ["O", 0.8499, 0.1665, 0.9606], ["Be", 0.7939, 0.292, 0.7924], ["Be", 0.0474, 0.3355, 0.9045], ["O", 0.9454, 0.0529, 0.8237], ["O", 0.1444, 0.5328, 0.7805], ["Be", 0.1353, 0.1641, 0.6552], ["Be", 0.387, 0.3085, 0.8159], ["O", 0.7225, 0.0864, 0.8416], ["La", 0.6553, 0.1564, 0.6909], ["O", 0.9403, 0.3769, 0.9205], ["N", 0.8251, 0.3374, 0.7244], ["O", 0.0302, 0.5909, 0.8589], ["La", 0.2718, 0.9826, 0.699], ["O", 0.2355, 0.7009, 0.8986], ["O", 0.1436, 0.8484, 0.7777], ["O", 0.522, 0.7399, 0.8971], ["O", 0.2645, 0.5967, 0.8469], ["O", 0.7318, 0.5273, 0.751], ["Be", 0.195, 0.416, 0.6828], ["Be", 0.6419, 0.7221, 0.8796], ["La", 0.2651, 0.5682, 0.7385], ["La", 0.9623, 0.7527, 0.7466], ["N", 0.3817, 0.1437, 0.8091], ["O", 0.035, 0.8969, 0.7082], ["O", 0.6481, 0.7846, 0.8489], ["O", 0.3404, 0.4649, 0.6972], ["Be", 0.5671, 0.7476, 0.7325], ["Be", 0.61, 0.4433, 0.8701], ["O", 0.3562, 0.6916, 0.655], ["La", 0.4247, 0.8157, 0.9314], ["N", 0.7115, 0.9104, 0.7924]]}, "definitions": "The barrier for holes is the channel's valence edge less the insulator's, and that for electrons is the insulator's conduction edge less the channel's. By our own rule, the glass's valence edge passes over one filled level for every 20 anions, which in oxides usually puts it 0.2 to 0.7 eV under the highest, and with nitrogen can put it further. Its conduction edge passes over up to as many empty levels that are spread over fewer than ten atoms.", "run_times": ["r²SCAN and HSE06 on the channel's crystal (4 atoms): 11 s on 16 vCPUs (Intel Xeon).", "melt, quench and vibrations of the glass with PET-MAD, 6 runs (118 atoms): 1,017 to 1,913 s each on 4 vCPUs (AMD EPYC, Intel Xeon).", "r²SCAN relaxation of the glass in the DFT code, 6 runs (118 atoms): 192 to 790 s each on 16 vCPUs (AMD EPYC, Intel Xeon).", "levels of the glass in the DFT code, once with HSE06 and twice with dielectric-dependent PBE0, 6 runs (118 atoms): 216 to 395 s each on 16 vCPUs (AMD EPYC, Intel Xeon).", "melt and quench of the insulator on the channel with PET-MAD, 10 runs (301 atoms): 750 to 2,170 s each on 16 vCPUs (AMD EPYC, Intel Xeon).", "r²SCAN relaxation of the stack in the DFT code, 10 runs (391 atoms): 477 to 1,384 s each on 16 vCPUs (AMD EPYC, Intel Xeon)."]}